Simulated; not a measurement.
{"formula": "V2P3O10", "space_group": "P2_1/m", "property": "Bader charges", "method": {"name": "r²SCAN+U (U = 1 eV on V), with Bader's analysis of the density", "program": "our DFT code", "known_error": "In our tests on over 100 crystals, our DFT code's and VASP's mean charges of an element differed by 0.01 e in the median, and by about 0.3 e at most, in perchlorates, where our DFT code's match a calculation with all the electrons."}, "notes": ["Sites are numbered by element in the order of the structure's list, and are given only where an element's atoms differ by 0.05 e or more.", "A Bader charge is not an oxidation state: in a salt it's usually smaller, and in an alloy it also counts how the atoms share the space.", "Our own script averages the atoms' charges, and gives any maximum of the density on a bond between two like atoms of a non-metal or metalloid to those atoms.", "The remaining notes are on the crystal's structure and ground state.", "In our tests on oxides, the gap in r²SCAN with a U missed measured ones by 0.5 eV on average, and was about as often too wide as too narrow.", "r²SCAN+U can choose the wrong magnetic order, or give one to a crystal that really has none."], "values": {"mean_charges_e": {"V": 1.85, "P": 3.9, "O": -1.54}, "charges_of_unlike_sites_e": {"O1": -1.54, "O2": -1.6, "O3": -1.6, "O4": -1.51, "O5": -1.52, "O6": -1.54, "O7": -1.51}, "mean_basin_volumes_Å3": {"V": 8.9, "P": 2.8, "O": 14.5}}, "structure": {"cell": {"a": 4.748, "b": 8.324, "c": 8.94, "beta": 98.43}, "sites": [["V", "4f", 0.0391, 0.0777, 0.3356], ["P", "2e", 0.3293, 0.25, 0.8136], ["P", "2e", 0.4628, 0.25, 0.1483], ["P", "2e", 0.606, 0.25, 0.5447], ["O", "2e", 0.299, 0.25, 0.4614], ["O", "2e", 0.5099, 0.25, 0.9748], ["O", "2e", 0.5917, 0.25, 0.7188], ["O", "2e", 0.7781, 0.25, 0.2277], ["O", "4f", 0.1664, 0.0981, 0.7841], ["O", "4f", 0.2334, 0.5976, 0.4876], ["O", "4f", 0.3142, 0.0972, 0.1811]], "relaxed_in": "r²SCAN+U (U = 1 eV on V)", "starting_structure": "a calculated one from the Materials Project"}, "ground_state": {"method": "r²SCAN+U", "program": "our DFT code", "energy_above_hull_meV_per_atom": 17, "magnetic_order": "antiferromagnetic"}, "run_times": {"this_property": ["Our DFT code, r²SCAN+U single point with Bader charges (30 atoms, 120 k-points, spin-polarised): 2.2 min on 16 vCPUs (AMD EPYC)."]}}